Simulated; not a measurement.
{"formula": "Cu2WO4", "space_group": "P-1", "property": "point defect", "of": {"defect": "N on O's site", "site": ["O", "2i", 0.1341, 0.6645, 0.6025]}, "method": {"name": "r²SCAN supercell at one k-point, searched from several starting structures in PBEsol, corrected for its size, and set against HSE06's band edges", "program": "VASP 6.6.1, with our DFT code for the band edges and the permittivity, and pydefect 0.10.1 for the correction", "known_error": "Twenty-four acceptors' levels were 0.26 eV from measured ones on average, and mostly too deep, and localised holes were up to 0.8 eV too deep; formation energies were 0.5 eV off for Schottky and Frenkel pairs, nearly all in halides, and a like calculation of neutral oxygen vacancies was 0.8 eV off."}, "notes": ["Only the nearest neighbours are listed, so longer bonds may be left out.", "The remaining notes are on the crystal's structure and ground state.", "r²SCAN binds monovalent Cu in oxides too weakly against divalent Cu and the metal, by about 0.1 eV for each Cu atom in our test against measurement. So it makes Cu₂O unstable against CuO and Cu, though the real one is stable.", "r²SCAN puts Cu's and Ag's filled d levels too high, so such a compound's gap is typically 0.8 to 1.5 eV too narrow, and can close."], "caution": "Some of these results are doubtful; see the notes after them.", "structure": {"cell": {"a": 5.861, "b": 7.89, "c": 8.142, "alpha": 110.19, "beta": 95.1, "gamma": 93}, "sites": [["Cu", "1a", 0, 0, 0], ["Cu", "1b", 0, 0, 0.5], ["Cu", "2i", 0.1283, 0.3617, 0.0481], ["Cu", "2i", 0.143, 0.2423, 0.3368], ["Cu", "2i", 0.2193, 0.7041, 0.4013], ["W", "2i", 0.3475, 0.638, 0.7747], ["W", "2i", 0.4913, 0.072, 0.8201], ["O", "2i", 0.1341, 0.6645, 0.6025], ["O", "2i", 0.1389, 0.5415, 0.8754], ["O", "2i", 0.2493, 0.0652, 0.6696], ["O", "2i", 0.2801, 0.8215, 0.2472], ["O", "2i", 0.2921, 0.9226, 0.9488], ["O", "2i", 0.4196, 0.2871, 0.0086], ["O", "2i", 0.4342, 0.1735, 0.2867], ["O", "2i", 0.489, 0.4536, 0.658]], "relaxed_in": "r²SCAN", "starting_structure": "a calculated one from the Materials Project"}, "values": {"host_band_gap_eV": 2.34, "stable_charges": [0, -1], "further_charges_may_be_stable": true, "transition_levels": [{"charges": "0/-1", "above_valence_band_eV": 0.52, "below_conduction_band_eV": 1.82}], "formation_energy_with_fermi_level_at_valence_band_top_eV": {"0": 2.99, "-1": 3.52}, "formation_energy_with_fermi_level_in_mid_gap_eV": 2.35, "growth_for_these_energies": {"favours_the_defect": "most", "chemical_potentials_from_elements_at_0_K_eV": {"N": -1.03, "O": -1.54}, "in_equilibrium_with": ["the phases into which the crystal would decompose, in its place", "elemental Cu", "N₂ gas at 1000 K and 1 bar", "solid WO₃ from the Materials Project"]}, "unpaired_electrons": {"0": 1, "-1": 0}}, "ground_state": {"method": "r²SCAN", "program": "our DFT code", "energy_above_hull_meV_per_atom": 54, "magnetic_order": "none"}, "notes_on_the_results": {"notes": ["Charges from +1 to −1 were calculated, in a supercell of 84 atoms whose images lie 10.1 Å apart. There, at one mean-value k-point, away from Γ, VASP relaxed eight defect structures with PBEsol, and then, with r²SCAN, the best at each charge that the defect held. A relaxation stops, often at its first step in the second functional, once it is predicted to gain under 4 meV more in the first or 8 meV in the second, and that gain is counted. One that runs out of steps may have up to 50 meV left. The size correction (after Kumagai and Oba) uses a static permittivity of 10.8 to 12.5 by axis. Of three sites it is on the one that is lowest at a charge of −1, by 0.18 and 0.39 eV in PBEsol. Its other charges were started only there, and on another site its levels may differ. Of the eight sites that O has, only three were calculated.", "Aligned by the mean electrostatic potential, HSE06's valence-band top lies 0.76 eV below r²SCAN's, and its conduction-band bottom 0.28 eV above r²SCAN's, whose gap is 1.29 eV with the supercell's settings. These values leave out spin–orbit coupling, which narrows the ground state's gap by 0.05 eV. Unless it is said below, a deep level stays put while those edges move, so its depth changes by that edge's shift.", "At the level (0/−1) the hole is localised on and around one Cu (one with 1 N and 2 O neighbours), though it is at the point of spreading. Its energy is taken from the orbital that it empties, in the distorted cell with that orbital filled, since r²SCAN would spread it out, and moves with the valence-band top from r²SCAN to HSE06. In our tests holes that spread this far over their neighbours came out 0.2 to 0.3 eV too deep in a cell of the usual size. It isn't known whether the defect can turn positive, since no starting structure put a second hole into the first one's distortion.", "At a charge of −1, it has 1 W at 1.81 Å and 2 Cu at 1.83 Å, where O had 2 Cu at 1.86 Å and 1 W at 1.87 Å. At a charge of 0 the defect has the localised hole. 31% of its orbital is on one Cu, with 41% in all on four more Cu, up to 5.2 Å away. The first Cu's bond to N, of 1.83 Å, hardly changes, and its 2 bonds to O, of 1.87 to 2.20 Å, change by between −0.09 and +0.01 Å.", "These energies put the crystal 54 meV per atom above its competing phases of other formulas, so it is taken as level with them, which narrows the chemical potentials' range or fixes them.", "The following capture's numbers are only for information, and aren't settled, since the carrier is loosely trapped, and in GaN such a one's emission came out 0.8 eV too low. At a charge of 0 the defect can capture an electron from the conduction-band bottom, which frees 1.82 eV. The atoms then move, by 1.9 amu^½ Å in mass-weighted distance, and give 0.20 eV to phonons, so the emission peaks at 1.61 eV. Of that relaxation, 0.12 eV is the correction for the cell's size, mostly for the ions' polarisation beyond it. The motion and its forces are only those within the cell. By the forces that set off that motion, the phonons' mean energy is 58 meV, and so the Huang–Rhys factor is 3.5. That makes the band 0.25 eV wide at half its height in the cold, and 0.28 eV at 300 K. The two states' parabolas cross 3.2 eV up, which is the classical barrier to capture without light. Any error in HSE06's gap passes into these energies.", "N₂ and O₂ are taken as no richer than at 1000 K and 1 bar, and all else is at 0 K. No growth is in equilibrium with so unstable a crystal. Its own atoms' chemical potentials are on average 0.05 eV higher than those that are used, and one element's may be several times that, which would shift the formation energies, but not the levels.", "The remaining notes are on the crystal's structure and ground state.", "Learned potentials relaxed some other structures of this formula and put them higher, and DFT didn't calculate them, so one may still be lower."]}, "run_times": {"this_property": ["Our DFT code, r²SCAN single point (28 atoms, 36 k-points): 11 s on 16 vCPUs (AMD EPYC).", "Our DFT code, HSE06 single point with band energies (28 atoms, 48 k-points, bands at 4 k-points): 4.4 min on 32 vCPUs (AMD EPYC).", "Our DFT code, r²SCAN single point with band energies (28 atoms, 60 k-points, bands at 4 k-points): 11 s on 16 vCPUs (AMD EPYC).", "Our DFT code, r²SCAN DFPT Γ-point phonons, permittivity and Born charges with their ground state (28 atoms, 72 k-points, further k-points of its own for the field's response): 3.0 min on 16 vCPUs (AMD EPYC).", "pydefect, finite-size charge corrections, 12 runs: 2 to 4 s each on 4 vCPUs (AMD EPYC), summing to 35 s.", "Its runs, timed or not, include those on the perfect crystal, and any on an element, but not those behind its hull of competing phases."]}}